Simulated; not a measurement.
{"formula": "CsAmMo2O8", "space_group": "Pccm", "property": "band gap", "method": {"name": "HSE06, without phonons or spin–orbit coupling", "program": "our DFT code", "known_error": "We have no test on such magnets, and in our tests on four magnetic dioxides of actinides HSE06 missed the measured gap by 0.3 eV on average."}, "notes": ["With americium this gap may depend on the code: in our one test, of its diiodide, VASP's was 0.4 eV narrower than our DFT code's.", "Spin–orbit coupling, which is left out, splits a partly filled f shell, and may change this gap markedly.", "The remaining notes are on the crystal's structure and ground state.", "Nearly all the compounds of Am from which the hull is built are copies of like elements' compounds, so a missing competing phase is likelier than usual.", "A partly filled 5f shell has several states in r²SCAN, and a calculation can end in one that is up to 0.1 eV per atom above the lowest, with another gap and another ranking of the magnetic orders. In our tests against measurement, r²SCAN bound trivalent americium too weakly, by about 0.8 eV for each Am atom, and tetravalent by 0.4. So it can make americium divalent where it really isn't.", "The ground state's moments on americium are the spins alone, without the orbital moments that spin–orbit coupling brings. In trivalent americium, the usual kind, the orbital moment cancels the spin, so americium may really have no moment.", "r²SCAN puts the filled 5f levels of americium too high and the empty ones too low, so the real gap may be much wider than r²SCAN's, as it was by 1.5 to 2 eV in our tests of three dioxides.", "r²SCAN can choose the wrong magnetic order, or give one to a crystal that really has none."], "values": {"band_gap_eV": 3.35, "gap_type": "direct", "valence_top_at": "Γ", "conduction_bottom_at": "Γ", "least_direct_gap_eV": 3.35, "band_gap_with_spin_orbit_eV": null}, "structure": {"cell": {"a": 5.13, "b": 9.595, "c": 8.162}, "sites": [["Cs", "2e", 0, 0, 0.25], ["Am", "2g", 0, 0.5, 0.25], ["Mo", "4q", 0.4784, 0.3027, 0], ["O", "4q", 0.2591, 0.5662, 0], ["O", "4q", 0.3788, 0.8593, 0], ["O", "8r", 0.266, 0.3088, 0.1725]], "relaxed_in": "r²SCAN", "starting_structure": "a guess, made by putting other elements into another crystal's structure, with its cell estimated from like compounds, by learned potentials and a fit to DFT's volumes"}, "ground_state": {"method": "r²SCAN", "program": "our DFT code", "energy_above_hull_meV_per_atom": 0, "band_gap_eV": 0.73, "band_gap_with_spin_orbit_eV": 0.53, "magnetic_order": "antiferromagnetic"}, "notes_on_the_results": {"notes": ["HSE06 with spin–orbit coupling isn't set up here for magnets. The change that the coupling makes in r²SCAN would leave a gap of 3.15 eV, but what it does to this partly filled shell there needn't hold in HSE06."]}, "run_times": {"this_property": ["Our DFT code, HSE06 single point with band energies, 2 runs (24 atoms, 24 k-points, bands at 4 k-points, spin-polarised): 3.9 to 8.9 min each on 16 vCPUs.", "Our DFT code, PBEsol+U single point, 2 runs (24 atoms, 8 k-points, spin-polarised): 30 to 39 s each on 4 vCPUs (Intel Xeon).", "Our DFT code, PBEsol+U search for the lowest filling of the orbitals (24 atoms, 8 k-points, spin-polarised, light settings): 3.0 min on 4 vCPUs (Intel Xeon).", "Together these used 3.7 vCPU-hours."]}}